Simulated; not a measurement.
{"formula": "SiP2", "space_group": "Pa-3", "property": "dilute substitutional solute", "of": {"solute": "Zn"}, "method": {"name": "r²SCAN supercell, relaxed in a fixed cell and corrected for its strain", "program": "dft", "known_error": "In pure non-magnetic metals, plain r²SCAN missed 22 measured heats of solution by 0.13 eV on average and up to 0.5, 32 changes of volume by 0.6 Å³ and up to 3.8, with transition metals' the worst, and 18 bindings with a vacancy by 0.07 eV and up to 0.2, and all three heats at saturation were 0.3 to 0.7 eV too high; no compound was checked."}, "notes": ["One atom of Zn took the place of one of Si or P in a supercell of 48 atoms that repeats every 9.9 Å, and the atoms were relaxed in the fixed cell. Each of two unlike sites was calculated.", "The remaining notes are on the crystal's structure and ground state.", "A real form can lie above another if it is made at high pressure or temperature. DFT can also misrank two forms, as r²SCAN puts rutile above anatase, and hcp Co above bcc."], "caution": "Some of these results are doubtful; see the notes after them.", "structure": {"cell": {"a": 5.725}, "sites": [["Si", "4a", 0, 0, 0], ["P", "8c", 0.3914, 0.3914, 0.3914]], "relaxed_in": "r²SCAN", "starting_structure": "a measured one from the Crystallography Open Database"}, "values": {"replaces": "Si", "heat_of_solution_from_its_element_eV": 0.22, "chemical_potential_of_the_replaced_atom_for_that_heat_from_its_element_eV": -0.43, "heat_of_solution_at_saturation_eV": 1.41, "change_of_volume_Å3_per_solute_atom": 5.1, "strongest_binding_with_a_neighbouring_vacancy_that_is_not_rare_at_that_chemical_potential_eV": null}, "ground_state": {"method": "r²SCAN", "program": "dft", "energy_above_hull_meV_per_atom": 14, "magnetic_order": "none"}, "notes_on_the_results": {"notes": ["With a lone vacancy of Si, a check fails. It seems to shift the Fermi level of so small a supercell, which can make its energy far too high. So any figure below for the binding energy is only as calculated, and doesn't count as a value.", "Its heat of solution on Si is 0.22 eV, counted from hcp Zn (space group P6_3/mmc). That is for the growth of the host that favours the solute most, with a chemical potential, counted from the element at 0 K, of −0.43 eV for Si, in equilibrium with elemental P. The heat would be 1.87 eV on P, in the growth that favours each. So those differences needn't be site preferences. The Zn prefers the site of Si to that of P by 1.72 eV where the host is grown poorest in Si, and the site of Si to that of P by 1.51 eV where it is poorest in P. At saturation the heat on Si is 1.41 eV, with chemical potentials, counted from the elements at 0 K, of −1.18 eV for Zn and −0.43 eV for Si, in equilibrium with elemental P and solid ZnSiP₂ from the Materials Project. The higher the heat at saturation, the less dissolves.", "With the Zn on Si, relaxing moves the nearest atoms: 6 P by 0.06 Å outwards. The Zn stays on the site, and as nearest neighbours has 6 P at 2.46 Å. By the cell's stress and the host's bulk modulus, each atom of Zn would swell the crystal by 5.1 Å³, or 33% of a mean atom's volume. This state has no moments, and no run started with one on the solute.", "On P the Zn would change the volume by +5.0 Å³, and has 1 P at 2.29 Å and 3 Si at 2.53 Å.", "Its binding energy with a vacancy of P at 2.41 Å is 0.62 eV, so they attract. There the Zn, which is on Si, moves 0.17 Å away from the empty site. With other neighbours it is −0.04 eV for Si at 4.05 Å and −0.20 eV for Si at 4.05 Å. Each is counted from the solute and the vacancy in cells of their own, with every cell corrected for its strain. A lone vacancy takes 1.69 eV on P and 2.78 eV on Si, in the growth for which the heat of solution is given. A kind that takes over 0.3 eV more than the cheapest is rare, and its binding doesn't count.", "With a vacancy of Si at 4.05 Å, a check fails. It seems to shift the Fermi level of so small a supercell, which can make its energy far too high. With a vacancy of Si at 4.05 Å, a check fails. It seems to shift the Fermi level of so small a supercell, which can make its energy far too high. That bears only on the figures for a pair that doesn't count.", "No site between the atoms was calculated. Each cell was relaxed again after the Zn, or a lone vacancy's neighbour, had been pushed 0.3 Å off its place, so that no symmetry could hold it. That gained no more than 0.02 eV. A lower form may still have been missed. Zero-point motion and the entropy of vibrations are left out.", "The remaining notes are on the crystal's structure and ground state.", "The crystal lies 14 meV per atom above another structure of this formula, one from the Materials Project in space group Pbam, whose strongest bonds, judged by their lengths, form layers."]}, "run_times": {"this_property": ["Choice of a supercell: 2 s on 16 vCPUs (Intel Xeon).", "r²SCAN single point, 3 runs (12 atoms, 864 k-points): 12 to 13 s each on 4 vCPUs (AMD EPYC), summing to 37 s.", "r²SCAN single point, 7 runs (6×6×6 k-mesh): from 23 s to 1.7 min (both of those: 47 atoms) on 16 vCPUs (AMD EPYC), summing to 7.0 min.", "r²SCAN relaxation in a fixed cell, 21 runs (3×3×3 k-mesh): from 7 s (47 atoms, 5 steps) to 37 s (47 atoms, 10 steps) on 16 vCPUs, summing to 7.0 min.", "Together these used 3.8 vCPU-hours.", "Its runs, timed or not, include those on the perfect crystal, but not any shared ones behind its elements' energies and its competing phases."]}}